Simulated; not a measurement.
{"material": "Zn(0001) on YF₃(111) (β-YF₃ structure)", "family": "metal films on oxides and halides", "design": {"metal": "Zn(0001)", "substrate": "YF3(111)"}, "interface": "Zn(0001) on YF₃(111) (β-YF₃ structure)", "metal_structure": "hcp", "model": "A clean film on a clean face, at 0 K. It is strained to a common cell with at least six of its atoms to a layer, and never to a smaller one or a multiple of that, even where the two lattices match, so it usually meets the face at many different sites. The work of adhesion is the work to part them, or twice the metal's surface energy if that is less. The contact angle follows from it by the Young–Dupré equation.", "method": "r²SCAN+rVV10 with PAW at 450 eV, in the DFT code. The learned potential PET-MAD searched for the face's reconstruction and the film's placing, and DFT relaxed the lowest that it found, with the ceramic's lower half held and the film's outer layers rigid. There is no dipole correction. Each material's crystal and surface energy, and an insulator's band edges, were calculated once beforehand, and aren't among this design's timed runs.", "check_against_measurements": {"summary": "The work of adhesion was compared with published wetting, mostly read at second hand (Harding 1970, Ogino 1973, Li 1992, Gladkikh 2015, and others). Nearly all is of liquid drops, whose works were divided by 0.78, the median ratio of the liquids' measured tensions to the calculated surface energies. On 46 pairs, changes were 0.73 J/m² off, against 0.84 for predicting none, but changes of substrate alone were no better than predicting none, and Fe, Co and Ni on silica came out about 1 J/m² too low. So the least change is supported only for a change of metal. A single contact angle, fitted to all pairs, does better, at 0.60. Pairs that reacted in the laboratory were left out, though some are allowed here, such as Ti on MgO. The angle was not scored, and the height and the barrier are unchecked. Three pairs that were found later, on Y₂O₃ and BaTiO₃, were missed by 0.4 to 0.6 J/m², and leave those figures nearly as they are. Only 16 of the listed crystals were compared, so the rest are unchecked, as are films of Sb, Bi and compounds.", "properties": {"work of adhesion": {"bar": "missed, with an error in a change of 0.73 J/m² where at most 0.45 was allowed, and 73% of signs right where 80% were needed", "least_change_taken_as_resolved": "0.8 J/m²"}}, "failed": {"a work of adhesion's change between two substrates": "an error in a change of 0.68 J/m², against a bar of 0.45 and 0.60 for predicting no change"}}, "work_of_adhesion_J_per_m2": 0.38, "work_to_part_J_per_m2": 0.38, "work_to_part_before_sides_relax_J_per_m2": 0.47, "work_to_part_by_PET_MAD_J_per_m2": 0.26, "given_back_as_sides_relax_J_per_m2": {"film": 0.03, "ceramic": 0.05}, "contact_angle_degrees": 110, "metal_surface_energy_J_per_m2": 0.58, "ceramic_surface_energy_mean_of_both_faces_J_per_m2": 0.97, "first_layer_above_highest_ceramic_atom_angstrom": 2.31, "first_layer_to_nearest_ceramic_atom": {"Zn–F": {"least_angstrom": 2.28, "mean_angstrom": 3.06, "film_atoms": 20, "film_atoms_near_the_least": 5, "near_means_within_angstrom": 0.35}, "Zn–Y": {"least_angstrom": 3.42, "mean_angstrom": 4.0, "film_atoms": 20, "film_atoms_near_the_least": 3, "near_means_within_angstrom": 0.35}}, "in_the_top_angstrom_of_a_cell_of_the_bare_face": "4 F", "area_angstrom2": 119.0, "film_principal_strains": [0.0405, -0.0358], "angle_as_laid_between_film_shortest_in_plane_bond_and_face_shortest_repeat_degrees": 26.4, "k_mesh": [3, 2, 1], "electron_barrier_with_HSE06_edges_eV": 3.99, "ceramic_HSE06_gap_on_its_mesh_eV": 10.32, "barrier_range_over_the_middle_atoms_eV": 0.63, "barrier_definition": "The bulk's HSE06 conduction edge, lined up on the electrostatic potential at the slab's middle atoms, less the slab's r²SCAN+rVV10 Fermi level. The range is the span of those atoms' line-ups. That span is between single sites of a thin, relaxed slab, and isn't the mean's error. In 173 test designs the innermost atoms alone moved the mean by at most about 0.25 eV.", "bulk_HSE06_and_r2SCAN_edges_seconds_on_16_CPUs": 31, "crystals": ["YF₃ is indexed in Pnma, with a = 6.364 Å, b = 6.838 Å, c = 4.347 Å, as DFT relaxed it. It started from the Crystallography Open Database's entry 4124705, which PET-MAD relaxed first."], "structure_relaxed_by_PET_MAD": {"cell_angstrom": [[-5.256, 7.723, 0.0], [-10.159, -7.723, 0.0], [0.0, 0.0, 30.003]], "elements": ["F", "F", "F", "F", "F", "F", "F", "F", "Y", "Y", "F", "F", "F", "F", "Y", "Y", "Y", "Y", "F", "F", "F", "F", "Y", "Y", "F", "F", "F", "F", "F", "F", "F", "F", "F", "F", "F", "F", "F", "F", "F", "F", "Y", "Y", "F", "F", "F", "F", "Y", "Y", "Y", "Y", "F", "F", "F", "F", "Y", "Y", "F", "F", "F", "F", "F", "F", "F", "F", "F", "F", "F", "F", "F", "F", "F", "F", "Y", "Y", "F", "F", "F", "F", "Y", "Y", "Y", "Y", "F", "F", "F", "F", "Y", "Y", "F", "F", "F", "F", "F", "F", "F", "F", "Zn", "Zn", "Zn", "Zn", "Zn", "Zn", "Zn", "Zn", "Zn", "Zn", "Zn", "Zn", "Zn", "Zn", "Zn", "Zn", "Zn", "Zn", "Zn", "Zn", "Zn", "Zn", "Zn", "Zn", "Zn", "Zn", "Zn", "Zn", "Zn", "Zn", "Zn", "Zn", "Zn", "Zn", "Zn", "Zn", "Zn", "Zn", "Zn", "Zn", "Zn", "Zn", "Zn", "Zn", "Zn", "Zn", "Zn", "Zn", "Zn", "Zn", "Zn", "Zn", "Zn", "Zn", "Zn", "Zn", "Zn", "Zn", "Zn", "Zn", "Zn", "Zn", "Zn", "Zn", "Zn", "Zn", "Zn", "Zn", "Zn", "Zn", "Zn", "Zn", "Zn", "Zn", "Zn", "Zn", "Zn", "Zn", "Zn", "Zn"], "positions_angstrom": [[-11.146, -0.928, 5.5], [-3.438, -0.928, 5.5], [-6.653, 1.328, 5.818], [-9.105, -6.395, 5.818], [-11.129, -4.061, 6.091], [-8.677, 3.662, 6.091], [-13.343, -2.385, 6.112], [-5.636, -2.385, 6.112], [-13.104, -0.273, 6.529], [-5.397, -0.273, 6.529], [-5.092, 3.462, 6.693], [-7.544, -4.262, 6.693], [-3.566, 1.261, 6.56], [-11.274, 1.261, 6.56], [-9.705, -0.399, 7.004], [-1.998, -0.399, 7.004], [-2.931, 3.373, 7.166], [-10.638, 3.373, 7.166], [-1.232, 1.601, 7.388], [-8.939, 1.601, 7.388], [-5.026, 6.955, 7.369], [-7.478, -0.768, 7.369], [-9.539, -4.764, 7.475], [-7.087, 2.959, 7.475], [-9.298, -2.45, 7.773], [-6.847, 5.274, 7.773], [-11.646, -0.984, 8.098], [-3.938, -0.984, 8.098], [-5.696, 1.221, 8.188], [-13.403, 1.221, 8.188], [-11.407, -3.741, 8.595], [-8.955, 3.982, 8.595], [-3.597, 4.926, 8.676], [-6.049, -2.798, 8.676], [-9.341, -0.24, 9.17], [-1.634, -0.24, 9.17], [-3.288, 2.166, 9.217], [-10.995, 2.166, 9.217], [-5.745, 3.548, 9.325], [-8.196, -4.175, 9.325], [-5.464, 5.787, 9.659], [-7.916, -1.936, 9.659], [-10.079, -5.864, 9.786], [-7.628, 1.859, 9.786], [-13.772, -0.612, 9.885], [-6.065, -0.612, 9.885], [-12.077, -2.146, 10.058], [-4.37, -2.146, 10.058], [-5.442, 1.558, 10.389], [-13.146, 1.562, 10.384], [-11.431, 0.031, 10.628], [-3.719, 0.028, 10.634], [-9.873, -2.442, 10.707], [-7.426, 5.274, 10.693], [-1.875, 1.424, 10.735], [-9.586, 1.408, 10.766], [-11.769, -4.109, 11.163], [-9.306, 3.603, 11.164], [-4.045, 4.968, 11.294], [-6.502, -2.758, 11.308], [-8.226, -0.365, 11.336], [-5.795, 7.373, 11.324], [-3.73, 2.23, 11.802], [-11.454, 2.239, 11.803], [-6.1, 3.128, 11.949], [-8.567, -4.595, 11.956], [-11.807, -1.812, 12.343], [-4.071, -1.815, 12.356], [-5.852, 0.35, 12.42], [-13.561, 0.372, 12.407], [-10.74, -5.875, 12.684], [-8.222, 1.86, 12.708], [-10.439, -3.564, 12.976], [-7.964, 4.15, 12.969], [-2.309, 0.092, 13.472], [-10.032, 0.169, 13.278], [-8.533, -2.275, 13.168], [-6.096, 5.482, 13.094], [-4.368, 3.791, 13.308], [-6.838, -3.941, 13.315], [-7.836, -0.207, 13.48], [-5.382, 7.517, 13.458], [-13.939, -1.807, 14.021], [-6.232, -1.82, 14.04], [-12.402, -4.041, 13.856], [-9.965, 3.637, 13.792], [-12.092, -0.305, 14.018], [-4.412, -0.322, 14.051], [-4.21, 1.837, 14.358], [-11.933, 1.853, 14.39], [-6.348, 3.539, 14.547], [-9.004, -4.33, 14.548], [-10.783, -1.998, 14.67], [-3.185, -2.132, 14.713], [-6.43, 0.517, 14.951], [-14.12, 0.501, 14.932], [-6.375, 6.61, 17.39], [-3.771, 2.791, 17.312], [-3.449, 0.092, 17.426], [-8.424, 5.145, 16.876], [-6.102, 3.895, 16.723], [-5.804, 1.256, 17.265], [-5.482, -1.479, 17.442], [-10.441, 3.592, 17.369], [-8.11, 2.473, 17.438], [-7.859, -0.315, 17.391], [-7.583, -2.999, 17.451], [-12.503, 2.053, 17.429], [-10.155, 0.876, 17.245], [-9.889, -1.822, 16.966], [-9.489, -4.541, 16.651], [-14.504, 0.473, 17.13], [-12.195, -0.699, 17.495], [-11.833, -3.441, 17.322], [-1.37, 1.651, 17.323], [-4.065, 5.432, 17.326], [-1.934, 0.219, 19.728], [-4.567, 4.07, 19.783], [-4.284, 1.398, 19.758], [-3.96, -1.339, 19.777], [-6.886, 5.213, 19.733], [-6.604, 2.567, 19.755], [-6.308, -0.151, 19.718], [-6.002, -2.875, 19.78], [-8.924, 3.713, 19.778], [-8.642, 0.99, 19.755], [-8.349, -1.72, 19.804], [-8.057, -4.412, 19.8], [-10.959, 2.152, 19.744], [-10.654, -0.561, 19.73], [-10.35, -3.27, 19.698], [-10.068, -5.953, 19.768], [-13.014, 0.618, 19.759], [-12.688, -2.114, 19.764], [-2.224, 2.921, 19.704], [-4.865, 6.77, 19.707], [-6.322, 6.619, 22.133], [-3.694, 2.758, 22.133], [-3.396, 0.055, 22.133], [-8.354, 5.075, 22.133], [-6.024, 3.916, 22.133], [-5.726, 1.213, 22.133], [-5.428, -1.49, 22.133], [-10.386, 3.53, 22.133], [-8.056, 2.372, 22.133], [-7.758, -0.332, 22.133], [-7.46, -3.035, 22.133], [-12.418, 1.985, 22.133], [-10.088, 0.827, 22.133], [-9.79, -1.876, 22.133], [-9.492, -4.579, 22.133], [-14.449, 0.441, 22.133], [-12.12, -0.718, 22.133], [-11.822, -3.421, 22.133], [-1.365, 1.599, 22.133], [-3.992, 5.461, 22.133], [-1.943, 0.183, 24.503], [-4.57, 4.045, 24.503], [-4.272, 1.342, 24.503], [-3.974, -1.361, 24.503], [-6.9, 5.203, 24.503], [-6.602, 2.5, 24.503], [-6.304, -0.203, 24.503], [-6.006, -2.906, 24.503], [-8.932, 3.659, 24.503], [-8.634, 0.956, 24.503], [-8.336, -1.748, 24.503], [-8.038, -4.451, 24.503], [-10.964, 2.114, 24.503], [-10.666, -0.589, 24.503], [-10.368, -3.292, 24.503], [-10.07, -5.995, 24.503], [-12.995, 0.569, 24.503], [-12.697, -2.134, 24.503], [-2.241, 2.886, 24.503], [-4.868, 6.748, 24.503]]}, "structure_relaxed_by_DFT": {"cell_angstrom": [[-5.256, 7.723, 0.0], [-10.159, -7.723, 0.0], [0.0, 0.0, 30.003]], "elements": ["F", "F", "F", "F", "F", "F", "F", "F", "Y", "Y", "F", "F", "F", "F", "Y", "Y", "Y", "Y", "F", "F", "F", "F", "Y", "Y", "F", "F", "F", "F", "F", "F", "F", "F", "F", "F", "F", "F", "F", "F", "F", "F", "Y", "Y", "F", "F", "F", "F", "Y", "Y", "Y", "Y", "F", "F", "F", "F", "Y", "Y", "F", "F", "F", "F", "F", "F", "F", "F", "F", "F", "F", "F", "F", "F", "F", "F", "Y", "Y", "F", "F", "F", "F", "Y", "Y", "Y", "Y", "F", "F", "F", "F", "Y", "Y", "F", "F", "F", "F", "F", "F", "F", "F", "Zn", "Zn", "Zn", "Zn", "Zn", "Zn", "Zn", "Zn", "Zn", "Zn", "Zn", "Zn", "Zn", "Zn", "Zn", "Zn", "Zn", "Zn", "Zn", "Zn", "Zn", "Zn", "Zn", "Zn", "Zn", "Zn", "Zn", "Zn", "Zn", "Zn", "Zn", "Zn", "Zn", "Zn", "Zn", "Zn", "Zn", "Zn", "Zn", "Zn", "Zn", "Zn", "Zn", "Zn", "Zn", "Zn", "Zn", "Zn", "Zn", "Zn", "Zn", "Zn", "Zn", "Zn", "Zn", "Zn", "Zn", "Zn", "Zn", "Zn", "Zn", "Zn", "Zn", "Zn", "Zn", "Zn", "Zn", "Zn", "Zn", "Zn", "Zn", "Zn", "Zn", "Zn", "Zn", "Zn", "Zn", "Zn", "Zn", "Zn"], "positions_angstrom": [[-11.146, -0.928, 5.5], [-3.438, -0.928, 5.5], [-6.653, 1.328, 5.818], [-9.105, -6.395, 5.818], [-11.129, -4.061, 6.091], [-8.677, 3.662, 6.091], [-13.343, -2.385, 6.112], [-5.636, -2.385, 6.112], [-13.104, -0.273, 6.529], [-5.397, -0.273, 6.529], [-5.092, 3.462, 6.693], [-7.544, -4.262, 6.693], [-3.566, 1.261, 6.56], [-11.274, 1.261, 6.56], [-9.705, -0.399, 7.004], [-1.998, -0.399, 7.004], [-2.931, 3.373, 7.166], [-10.638, 3.373, 7.166], [-1.232, 1.601, 7.388], [-8.939, 1.601, 7.388], [-5.026, 6.955, 7.369], [-7.478, -0.768, 7.369], [-9.539, -4.764, 7.475], [-7.087, 2.959, 7.475], [-9.298, -2.45, 7.773], [-6.847, 5.274, 7.773], [-11.646, -0.984, 8.098], [-3.938, -0.984, 8.098], [-5.696, 1.221, 8.188], [-13.403, 1.221, 8.188], [-11.407, -3.741, 8.595], [-8.955, 3.982, 8.595], [-3.597, 4.926, 8.676], [-6.049, -2.798, 8.676], [-9.341, -0.24, 9.17], [-1.634, -0.24, 9.17], [-3.288, 2.166, 9.217], [-10.995, 2.166, 9.217], [-5.745, 3.548, 9.325], [-8.196, -4.175, 9.325], [-5.464, 5.787, 9.659], [-7.916, -1.936, 9.659], [-10.079, -5.864, 9.786], [-7.628, 1.859, 9.786], [-13.772, -0.612, 9.885], [-6.065, -0.612, 9.885], [-12.077, -2.146, 10.058], [-4.37, -2.146, 10.058], [-5.446, 1.566, 10.392], [-13.15, 1.567, 10.391], [-11.442, 0.036, 10.59], [-3.734, 0.034, 10.592], [-9.878, -2.424, 10.666], [-7.429, 5.298, 10.648], [-1.888, 1.391, 10.81], [-9.596, 1.388, 10.824], [-11.752, -4.124, 11.136], [-9.29, 3.592, 11.142], [-4.048, 4.954, 11.255], [-6.501, -2.77, 11.261], [-8.183, -0.346, 11.314], [-5.732, 7.383, 11.3], [-3.752, 2.262, 11.762], [-11.466, 2.262, 11.775], [-6.109, 3.154, 11.905], [-8.562, -4.565, 11.899], [-11.825, -1.814, 12.281], [-4.1, -1.824, 12.287], [-5.852, 0.385, 12.357], [-13.563, 0.398, 12.359], [-10.691, -5.849, 12.69], [-8.214, 1.877, 12.712], [-10.409, -3.543, 12.953], [-7.957, 4.17, 12.968], [-2.352, 0.174, 13.079], [-10.055, 0.208, 13.06], [-8.52, -2.229, 13.07], [-6.091, 5.511, 13.036], [-4.384, 3.808, 13.297], [-6.859, -3.924, 13.317], [-7.839, -0.183, 13.484], [-5.401, 7.539, 13.464], [-13.939, -1.78, 13.94], [-6.224, -1.784, 13.956], [-12.397, -4.006, 13.78], [-9.966, 3.687, 13.766], [-12.089, -0.298, 13.958], [-4.385, -0.301, 13.963], [-4.145, 1.843, 14.284], [-11.888, 1.841, 14.315], [-6.35, 3.533, 14.454], [-8.904, -4.265, 14.44], [-10.732, -1.936, 14.548], [-3.092, -2.007, 14.591], [-6.352, 0.557, 14.844], [-14.084, 0.535, 14.842], [-6.332, 6.627, 17.199], [-3.728, 2.774, 17.156], [-3.427, 0.087, 17.29], [-8.373, 5.11, 16.987], [-6.06, 3.913, 16.824], [-5.774, 1.248, 17.147], [-5.448, -1.473, 17.29], [-10.402, 3.567, 17.174], [-8.086, 2.419, 17.249], [-7.812, -0.328, 17.301], [-7.488, -3.011, 17.259], [-12.432, 2.031, 17.221], [-10.116, 0.845, 17.18], [-9.82, -1.877, 17.036], [-9.484, -4.552, 16.814], [-14.46, 0.479, 17.087], [-12.146, -0.711, 17.356], [-11.83, -3.43, 17.166], [-1.373, 1.63, 17.153], [-4.011, 5.454, 17.156], [-1.92, 0.212, 19.574], [-4.561, 4.07, 19.592], [-4.265, 1.391, 19.603], [-3.947, -1.346, 19.62], [-6.877, 5.214, 19.558], [-6.59, 2.553, 19.612], [-6.288, -0.165, 19.587], [-5.988, -2.89, 19.619], [-8.911, 3.699, 19.601], [-8.622, 0.994, 19.606], [-8.327, -1.741, 19.632], [-8.038, -4.423, 19.608], [-10.949, 2.149, 19.591], [-10.64, -0.574, 19.592], [-10.344, -3.283, 19.573], [-10.055, -5.96, 19.591], [-12.992, 0.61, 19.606], [-12.681, -2.129, 19.615], [-2.22, 2.914, 19.566], [-4.849, 6.766, 19.554], [-6.331, 6.643, 21.971], [-3.703, 2.782, 21.971], [-3.405, 0.079, 21.971], [-8.362, 5.099, 21.971], [-6.033, 3.94, 21.971], [-5.735, 1.237, 21.971], [-5.437, -1.466, 21.971], [-10.394, 3.554, 21.971], [-8.064, 2.396, 21.971], [-7.766, -0.308, 21.971], [-7.468, -3.011, 21.971], [-12.426, 2.009, 21.971], [-10.096, 0.851, 21.971], [-9.798, -1.852, 21.971], [-9.5, -4.555, 21.971], [-14.458, 0.465, 21.971], [-12.128, -0.694, 21.971], [-11.83, -3.397, 21.971], [-1.373, 1.623, 21.971], [-4.001, 5.485, 21.971], [-1.951, 0.207, 24.341], [-4.579, 4.069, 24.341], [-4.281, 1.366, 24.341], [-3.983, -1.337, 24.341], [-6.908, 5.227, 24.341], [-6.61, 2.524, 24.341], [-6.312, -0.179, 24.341], [-6.014, -2.882, 24.341], [-8.94, 3.683, 24.341], [-8.642, 0.98, 24.341], [-8.344, -1.724, 24.341], [-8.046, -4.427, 24.341], [-10.972, 2.138, 24.341], [-10.674, -0.565, 24.341], [-10.376, -3.268, 24.341], [-10.078, -5.971, 24.341], [-13.004, 0.593, 24.341], [-12.706, -2.11, 24.341], [-2.249, 2.91, 24.341], [-4.877, 6.772, 24.341]]}, "run_times": ["search of a film's placings with PET-MAD (176 atoms): 252 s on 16 vCPUs (AMD EPYC).", "r²SCAN+rVV10 relaxation of a slab, 5 runs (80 to 176 atoms): 58 to 806 s each on 16 vCPUs (AMD EPYC).", "r²SCAN+rVV10 levels of a slab (176 atoms): 127 s on 16 vCPUs (AMD EPYC)."]}